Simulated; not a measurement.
{"formula": "Cd2Sb3Br", "space_group": "C2/c", "property": "relaxed structure and formation energy", "method": {"name": "r²SCAN+rVV10", "program": "dft"}, "notes": ["A learned potential took the relaxation's first steps, and DFT finished it. No distortion of lower symmetry was looked for, except any that an order of spins or orbitals brings, so the crystal may be unstable against one.", "The values with spin–orbit coupling rest on a further run, with no atom moved. All the others leave it out.", "The hull is built from a list of measured and predicted phases of these elements, in the same method. Most of those were relaxed by a learned potential and then loosely by DFT, which in a few left the potential's cell as it was.", "A label such as Sb1 counts that element's sites, in the structure's order.", "The formation energy is relative to hcp Cd, rhombohedral Sb and solid Br₂.", "Our list of phases has no other structure of this formula, so none was compared.", "Without spin–orbit coupling, a narrow gap in r²SCAN+rVV10 of a compound of Sb, Te, Hg or Tl can be too wide as well as too narrow."], "structure": {"cell": {"a": 8.668, "b": 10.318, "c": 8.8, "beta": 102.18}, "sites": [["Cd", "8f", 0.2321, 0.1501, 0.2993], ["Sb", "4e", 0, 0.7776, 0.25], ["Sb", "8f", 0.1471, 0.0472, 0.9819], ["Br", "4e", 0, 0.3389, 0.25]], "relaxed_in": "r²SCAN+rVV10", "before_relaxation": {"source": "a calculated one, made by putting other elements into a structure from the Materials Project or the Crystallography Open Database and relaxing it with the learned potential PET-OMat", "space_group": "C2/c", "cell": {"a": 8.875, "b": 10.454, "c": 9.055, "beta": 101.26}, "sites": [["Cd", "8f", 0.2271, 0.1479, 0.2913], ["Sb", "4e", 0, 0.7736, 0.25], ["Sb", "8f", 0.1432, 0.049, 0.9762], ["Br", "4e", 0, 0.3366, 0.25]]}}, "values": {"formation_energy_eV_per_atom": -0.283, "energy_above_hull_meV_per_atom": 20, "cohesive_energy_eV_per_atom": 2.37, "band_gap_eV": 1.06, "gap_is_direct": false, "least_direct_gap_eV": 1.41, "density_g_per_cm3": 5.78, "volume_Å3_per_atom": 32.06, "magnetic_order": "none", "formation_energy_with_spin_orbit_eV_per_atom": -0.281, "band_gap_with_spin_orbit_eV": 1.05, "least_direct_gap_with_spin_orbit_eV": 1.38, "dimensions_of_bonding": 3, "is_polar": false, "nearest_neighbours_Å": {"Cd–Br": 2.77, "Cd–Sb": 2.78}, "neighbours": {"Cd": "1 Br at 2.77 Å and 3 Sb (1 at 2.78, 1 at 2.79 and 1 at 2.93 Å) [CdBrSb₃, with angles of 94, 104, 109 and 140°; 2 more Br at 4.04 to 4.15 Å]", "Sb1": "2 Cd at 2.78 Å and 2 Sb at 2.82 Å", "Sb2": "2 Cd at 2.79 and 2.93 Å and 2 Sb at 2.81 and 2.82 Å", "Br": "2 Cd at 2.77 Å (91° apart)"}, "shortest_distances_of_other_pairs_Å": {"Cd–Cd": 3.93}, "lowest_mixture_of_other_formulas": [{"formula": "CdSb", "space_group": "Pbca", "share_of_atoms": 0.5, "formation_energy_eV_per_atom": -0.082, "structure_is_from": "the Materials Project"}, {"formula": "CdBr2", "space_group": "P6_3mc", "share_of_atoms": 0.25, "formation_energy_eV_per_atom": -1.048, "structure_is_from": "the Materials Project"}, {"formula": "Sb", "share_of_atoms": 0.25}], "energy_above_that_mixture_meV_per_atom": 20}, "notes_on_the_results": {"notes": ["The relaxed crystal is itself among the listed phases, one built by analogy with a form of Cd₂As₃Br.", "No moments survive from a start with parallel spins.", "The band gap is indirect, from a point near k = (0.11, 1, 0.21) to a point near k = (0, 0.58, 0). The least direct gap lies at a point near k = (0.05, 0.73, −0.08). Here k is in the reciprocal axes of the conventional cell."], "on_the_method": {"known_error": "On compounds with a large volume per atom in our tests, it missed measured formation enthalpies by 0.06 eV per atom and volumes by 1.7% on average. Its competing phases and elements may have used any of our builds. Put on one zero, their energies agreed within 0.13 meV per atom in nine of ten, but about one magnetic run in fifty ended in another state."}}, "run_times": {"relaxation_and_ground_state": ["r²SCAN+rVV10 single point, 2 runs (12 atoms): 19 s (18 k-points) and 27 s (30 k-points, spin-polarised) on 4 vCPUs (Intel Xeon).", "r²SCAN+rVV10 single point (12 atoms, 120 k-points): 12 s on 16 vCPUs (Intel Xeon).", "r²SCAN+rVV10 relaxation (12 atoms, 30 k-points, 7 steps): 18 s on 16 vCPUs (Intel Xeon).", "r²SCAN+rVV10 single point with band energies, 3 runs (12 atoms, 30 k-points): from 13 s (bands at 26 k-points) to 16 s (bands at 59 k-points) on 16 vCPUs (Intel Xeon), summing to 43 s.", "r²SCAN+rVV10 single point with band energies, 2 runs (12 atoms, 30 k-points, bands at 15 k-points): 21 to 25 s each on 4 vCPUs (Intel Xeon).", "r²SCAN+rVV10+SOC single point with band energies (12 atoms, 18 k-points, bands at 14 k-points): 18 s on 16 vCPUs (Intel Xeon).", "Together these used 30 vCPU-minutes."]}}